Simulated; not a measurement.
{"series": "exchange with a surface group, as the face changes (reaction: H₂(g) + Cl* → H* + HCl(g); crystal: InN; cover of the other sites: none; other atom's group: H; at a surface In atom)", "what_changes": "the face", "about": "These values are gathered from the members' own records, and the series may have further members that aren't given here. A pair of members is compared in the methods that have both. The methods disagree on it if two put it in opposite orders, each by more than any stated margin, and it's otherwise too close to tell if one is within that margin. Signs are counted likewise. A percentage is null where the mean size is within the margin. Agreement between methods doesn't show that they're right.", "quantities": [{"quantity": "the largest rise on the whole way from the reactants to the products, any desorption included, in eV", "methods_and_checks": ["Plane-wave PAW DFT on slabs in the DFT code, with no zero-point terms. A learned potential proposed the structures, r²SCAN+rVV10 converged them, and any other method is a single point on those. This sort of step hasn't been checked against measurements. Where 17 of our saddles' energies from the gas were set against experiments, mostly for small molecules on silicon and metals, r²SCAN+rVV10 was off by 0.38 eV on average (70% of their mean size), and too low in 16. On the same structures the error was 0.30 eV (55%) in rev-vdW-DF2, 0.28 eV (51%) in RPBE. RPBE has no dispersion term, so can put a state that dispersion binds, as it does a large adsorbed molecule, far too high. The methods' agreement is therefore also counted without it."], "members": [{"member": "(10-10)", "note": "Its own record lists a doubt.", "r²SCAN+rVV10": 1.47, "HSE06-D3(BJ)": 1.4, "rev-vdW-DF2": 1.31, "RPBE": 1.05}, {"member": "(11-20)", "note": "Its own record lists a doubt. In its lowest product the fragment is on a neighbouring In atom, and the group's own site is bare, so the reaction energy includes any difference between those sites.", "r²SCAN+rVV10": 1.43, "HSE06-D3(BJ)": 1.44, "rev-vdW-DF2": 1.28, "RPBE": 1.03}], "agreement": {"margin": 0.03, "all methods but RPBE": {"on_each_member's_sign": {"agree": 2, "disagree": 0}, "on_each_pair's_order": {"agree": 0, "disagree": 1}}, "all methods": {"on_each_member's_sign": {"agree": 2, "disagree": 0}, "on_each_pair's_order": {"agree": 0, "disagree": 1}}, "HSE06-D3(BJ) against r²SCAN+rVV10": {"on_each_member's_sign": {"agree": 2, "disagree": 0}, "on_each_pair's_order": {"agree": 0, "disagree": 1}, "mean_difference": -0.03, "mean_absolute_difference_as_percent_of_the_mean_size": 2.8, "mean_absolute_difference_in_changes_between_members_as_percent_of_their_mean_size": 200.0}, "rev-vdW-DF2 against r²SCAN+rVV10": {"on_each_member's_sign": {"agree": 2, "disagree": 0}, "on_each_pair's_order": {"agree": 0, "disagree": 0, "too_close_to_tell": 1}, "mean_difference": -0.155, "mean_absolute_difference_as_percent_of_the_mean_size": 10.7, "mean_absolute_difference_in_changes_between_members_as_percent_of_their_mean_size": 25.0}, "RPBE against r²SCAN+rVV10": {"on_each_member's_sign": {"agree": 2, "disagree": 0}, "on_each_pair's_order": {"agree": 0, "disagree": 0, "too_close_to_tell": 1}, "mean_difference": -0.41, "mean_absolute_difference_as_percent_of_the_mean_size": 28.3, "mean_absolute_difference_in_changes_between_members_as_percent_of_their_mean_size": 50.0}}}, {"quantity": "the adsorption energy, in eV", "methods_and_checks": ["Plane-wave PAW DFT on slabs in the DFT code, with no zero-point terms. A learned potential proposed the structures, r²SCAN+rVV10 converged them, and any other method is a single point on those. This sort of step hasn't been checked against measurements. Where 17 of our saddles' energies from the gas were set against experiments, mostly for small molecules on silicon and metals, r²SCAN+rVV10 was off by 0.38 eV on average (70% of their mean size), and too low in 16. On the same structures the error was 0.30 eV (55%) in rev-vdW-DF2, 0.28 eV (51%) in RPBE. RPBE has no dispersion term, so can put a state that dispersion binds, as it does a large adsorbed molecule, far too high. The methods' agreement is therefore also counted without it."], "members": [{"member": "(10-10)", "note": "Its own record lists a doubt.", "r²SCAN+rVV10": -0.16, "HSE06-D3(BJ)": -0.12, "rev-vdW-DF2": -0.11, "RPBE": 0.11}, {"member": "(11-20)", "note": "Its own record lists a doubt. In its lowest product the fragment is on a neighbouring In atom, and the group's own site is bare, so the reaction energy includes any difference between those sites.", "r²SCAN+rVV10": -0.14, "HSE06-D3(BJ)": -0.17, "rev-vdW-DF2": -0.09, "RPBE": 0.04}], "agreement": {"margin": 0.03, "all methods but RPBE": {"on_each_member's_sign": {"agree": 2, "disagree": 0}, "on_each_pair's_order": {"agree": 0, "disagree": 0, "too_close_to_tell": 1}}, "all methods": {"on_each_member's_sign": {"agree": 0, "disagree": 2}, "on_each_pair's_order": {"agree": 0, "disagree": 0, "too_close_to_tell": 1}}, "HSE06-D3(BJ) against r²SCAN+rVV10": {"on_each_member's_sign": {"agree": 2, "disagree": 0}, "on_each_pair's_order": {"agree": 0, "disagree": 0, "too_close_to_tell": 1}, "mean_difference": 0.005, "mean_absolute_difference_as_percent_of_the_mean_size": 23.3, "mean_absolute_difference_in_changes_between_members_as_percent_of_their_mean_size": null}, "rev-vdW-DF2 against r²SCAN+rVV10": {"on_each_member's_sign": {"agree": 2, "disagree": 0}, "on_each_pair's_order": {"agree": 0, "disagree": 0, "too_close_to_tell": 1}, "mean_difference": 0.05, "mean_absolute_difference_as_percent_of_the_mean_size": 33.3, "mean_absolute_difference_in_changes_between_members_as_percent_of_their_mean_size": null}, "RPBE against r²SCAN+rVV10": {"on_each_member's_sign": {"agree": 0, "disagree": 2}, "on_each_pair's_order": {"agree": 0, "disagree": 0, "too_close_to_tell": 1}, "mean_difference": 0.225, "mean_absolute_difference_as_percent_of_the_mean_size": 150.0, "mean_absolute_difference_in_changes_between_members_as_percent_of_their_mean_size": null}}}, {"quantity": "the reaction energy, in eV", "methods_and_checks": ["Plane-wave PAW DFT on slabs in the DFT code, with no zero-point terms. A learned potential proposed the structures, r²SCAN+rVV10 converged them, and any other method is a single point on those. This sort of step hasn't been checked against measurements. Where 17 of our saddles' energies from the gas were set against experiments, mostly for small molecules on silicon and metals, r²SCAN+rVV10 was off by 0.38 eV on average (70% of their mean size), and too low in 16. On the same structures the error was 0.30 eV (55%) in rev-vdW-DF2, 0.28 eV (51%) in RPBE. RPBE has no dispersion term, so can put a state that dispersion binds, as it does a large adsorbed molecule, far too high. The methods' agreement is therefore also counted without it."], "members": [{"member": "(10-10)", "note": "Its own record lists a doubt.", "r²SCAN+rVV10": 1.31, "HSE06-D3(BJ)": 1.29, "rev-vdW-DF2": 1.2, "RPBE": 1.05}, {"member": "(11-20)", "note": "Its own record lists a doubt. In its lowest product the fragment is on a neighbouring In atom, and the group's own site is bare, so the reaction energy includes any difference between those sites.", "r²SCAN+rVV10": 1.2, "HSE06-D3(BJ)": 1.17, "rev-vdW-DF2": 1.1, "RPBE": 0.95}], "agreement": {"margin": 0.03, "all methods but RPBE": {"on_each_member's_sign": {"agree": 2, "disagree": 0}, "on_each_pair's_order": {"agree": 1, "disagree": 0}}, "all methods": {"on_each_member's_sign": {"agree": 2, "disagree": 0}, "on_each_pair's_order": {"agree": 1, "disagree": 0}}, "HSE06-D3(BJ) against r²SCAN+rVV10": {"on_each_member's_sign": {"agree": 2, "disagree": 0}, "on_each_pair's_order": {"agree": 1, "disagree": 0}, "mean_difference": -0.025, "mean_absolute_difference_as_percent_of_the_mean_size": 2.0, "mean_absolute_difference_in_changes_between_members_as_percent_of_their_mean_size": 9.1}, "rev-vdW-DF2 against r²SCAN+rVV10": {"on_each_member's_sign": {"agree": 2, "disagree": 0}, "on_each_pair's_order": {"agree": 1, "disagree": 0}, "mean_difference": -0.105, "mean_absolute_difference_as_percent_of_the_mean_size": 8.4, "mean_absolute_difference_in_changes_between_members_as_percent_of_their_mean_size": 9.1}, "RPBE against r²SCAN+rVV10": {"on_each_member's_sign": {"agree": 2, "disagree": 0}, "on_each_pair's_order": {"agree": 1, "disagree": 0}, "mean_difference": -0.255, "mean_absolute_difference_as_percent_of_the_mean_size": 20.3, "mean_absolute_difference_in_changes_between_members_as_percent_of_their_mean_size": 9.1}}}]}